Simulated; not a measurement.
{"formula": "ZrVO4", "space_group": "I4_1md", "property": "refractive index and optical absorption", "method": {"name": "r²SCAN+U by independent particles, moved to HSE06's gap, without excitons, local fields, phonons or spin–orbit coupling", "program": "dft", "known_error": "We have no test on magnets, and in our tests on 54 other crystals with direct gaps over 1.2 eV, it missed the refractive index measured below the gap by 3% on average."}, "notes": ["HSE06 can hold up moments and open a false gap in a compound that is really a metal, as many with one d electron or a mixed valence are.", "The onsets share the error of HSE06's gap. In our tests on seven magnetic oxides of Ti or V, HSE06's gap was 0.9 to 2.2 eV wider than the measured one.", "Coordinates of k are in the reciprocal axes of the conventional cell.", "The remaining notes are on the crystal's structure and ground state.", "r²SCAN+U can choose the wrong magnetic order, or give one to a crystal that really has none.", "A U can give moments to a compound with one d electron that really has none, as it does the metal SrVO₃, and VO₂, whose ions really pair."], "caution": "Some of these results are doubtful; see the notes after them.", "structure": {"cell": {"a": 6.662, "c": 6.137}, "sites": [["Zr", "4a", 0, 0, 0], ["V", "4a", 0, 0, 0.4998], ["O", "8b", 0, 0.1919, 0.2729], ["O", "8b", 0, 0.1971, 0.7344]], "relaxed_in": "r²SCAN+U (U = 1 eV on V)", "starting_structure": "a calculated one from the Alexandria database"}, "values": {"refractive_index_at_long_wavelengths": 2.42, "electronic_permittivity": 5.87, "refractive_index_at_589_nm": 2.76, "refractive_index_at_589_nm_by_polarisation": {"across c": 2.74, "along c": 2.8}, "birefringence_at_long_wavelengths": 0.114, "birefringence_at_589_nm": 0.053, "abbe_number": null, "onset_of_direct_absorption_at_1_per_μm_eV": 2.26, "onset_above_band_gap_eV": 0.15, "onset_of_direct_absorption_at_10_per_μm_eV": 2.42, "direct_absorption_at_589_nm_per_μm": 0, "efficiency_of_an_ideal_solar_cell_0.5_μm_thick_by_direct_absorption_percent": 15.6}, "ground_state": {"method": "r²SCAN+U", "program": "dft", "energy_above_hull_meV_per_atom": 104, "magnetic_order": "ferromagnetic"}, "notes_on_the_results": {"notes": ["Every transition is moved up by 1.51 eV, which makes the least direct gap 2.23 eV, as in HSE06. The band gap in HSE06 is 2.11 eV, and without phonons nothing is absorbed between the two.", "The transition across r²SCAN+U's least direct gap, at a point near k = (0.61, 0, 0), is weak: its Kane energy 2|p|²/m is 0.05 eV, as a mean over polarisations (0.00 across c and 0.15 along c). The first transition at that point whose mean Kane energy is 1 eV or more lies 3.01 eV higher.", "The polarisations' onsets lie close together: their spread, from where one reaches 1 per μm to where all do, is 0.04 eV.", "Up to 9 eV, the mean ε₂, smoothed by 0.1 eV, has peaks of 4.4 at 2.7 eV, 5.8 at 5.4 eV and 6.6 at 8.4 eV.", "The mean index rises by 0.3342 from 656 to 486 nm, for an Abbe number of 5.3, which doesn't count, since the crystal absorbs at or near those wavelengths.", "Sunlight (AM1.5G) offers 12.4 mA/cm² above the band gap of 2.11 eV, of which a film 500 nm thick on a mirror, with no reflection at its front, absorbs 9.4 by direct transitions. With only the radiative loss of a perfect absorber with that gap, a film's efficiency would be 15.6%. That is as uncertain as the absorption near the edge.", "The shift exceeds the gap that it corrects, so the strength of the absorption near the edge is uncertain. Where that absorption is strong, the index is uncertain too, even at long wavelengths. In a magnet one shift for all transitions is crude, and those within an ion's own shell, which colour many such crystals, are missing.", "The remaining notes are on the crystal's structure and ground state.", "Another structure of this formula, one from Alexandria in space group P2/c, lies 98 meV per atom below the crystal."]}, "run_times": {"this_property": ["HSE06 single point with band energies (12 atoms, 4×4×4 k-mesh, bands at 5 k-points, spin-polarised): 43 s on 16 vCPUs (AMD EPYC).", "r²SCAN+U single point with independent-particle optics (12 atoms, 256 k-points, 103 bands, k·p interpolation between the k-points, spin-polarised): 1.7 min on 4 vCPUs (AMD EPYC).", "r²SCAN+U single point with independent-particle optics (12 atoms, 256 k-points, 1 k-point for the optics, 36 empty bands, spin-polarised): 71 s on 4 vCPUs (AMD EPYC).", "Together these used 23 vCPU-minutes."]}}